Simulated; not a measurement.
{"title": "A matched pair for the selective deposition of Ru: Ru(tmm)(CO)₃, with BuSH as the inhibitor, on Ru(0001) and on AlN", "precursor": "Ru(tmm)(CO)₃ [tricarbonyl(trimethylenemethane)ruthenium]", "inhibitor": "BuSH [butanethiol]", "co-reactant": "H₂ [hydrogen]", "series": ["Selective deposition: Ru(tmm)(CO)₃ [tricarbonyl(trimethylenemethane)ruthenium], after each inhibitor, on two surfaces. The first is bare Ru(0001), and the second is AlN(0001), with NH₂ on three in four of the top Al atoms and NH₃ on the rest", "Selective deposition: Ru(tmm)(CO)₃ [tricarbonyl(trimethylenemethane)ruthenium], after BuSH [butanethiol], on two surfaces. The first is bare Ru(0001), and the second is each member in turn"], "method": "Plane-wave PAW DFT, on periodic slabs. Learned potentials quenched any glass and proposed the poses and paths, and r²SCAN+rVV10 refined the lowest, so it gives the structures, bond lengths and charges. The other functionals' energies are single points on those structures, with hybrids only where the slab has a gap. A lower pose or path may exist, and only a few sorts of first reaction were searched. On a layer those were up to three sorts at what is left of the surface, and one attack on the inhibitor.", "known_errors": "Such calculations failed our test of whether they predict a measured selectivity. A kinetic rule, which we fixed beforehand, turned their energies into a call of growth on one surface, on the other, or with no selectivity. It was right for 22 of 50 published cases (44%), where always saying “no selectivity” is right for 25. Of the 25 selective cases it got 6 and had 3 backwards, and it called 9 of the other 25 selective. Where all the functionals agreed it was right for 19 of 38. On 24 further cases it got 11, as does that same guess. This tests the slabs, the energies and that rule together, and says nothing of any one energy's accuracy. The simpler comparisons of rates that are given here weren't tested themselves, and neither they nor the methods' agreement should be read as a forecast of whether or where a film grows. Each surface is one small, ideal patch, which is taken to stay as it is. A rate is that of the most reactive site that was found, however scarce, so a face with few such sites can seem as reactive as one with many. Steps, grain boundaries, dirt, later reactions, the precursor's decomposition in the gas and the growth of nuclei are left out, so a ratio of first steps' rates isn't a film's selectivity. This method's transition states missed our check against measurements: r²SCAN+rVV10 put 18 of 19, mostly of small molecules on silicon and metals, lower against the gas than experiments do, and was off by 0.38 eV on average (76% of their mean size, or 3.7 decades in a rate at 250 °C), and rev-vdW-DF2 by 0.30 eV (59%). A second check judged r²SCAN+rVV10's mean errors by pass marks that we fixed beforehand. Its measurements are mostly of small molecules, and its desorptions mostly of weakly bound ones, near 200 K. The 55 free-energy barriers to desorption from metals were 22% off, mostly too high, which passes, but is no better than guessing one value for all (rev-vdW-DF2 was 30% off, mostly too low, and misses). Without Au and Ag r²SCAN+rVV10's error is 32%, which would miss. The 31 on bare oxides and graphite were 18% off, which passes (rev-vdW-DF2 was 29% off, and misses). The 20 prefactors of desorption were 1.5 decades off, mostly too high, which only just passes, but is no better than guessing one value for all. The 16 free-energy barriers to a first reaction on metals were 26% off, mostly too low, which misses (rev-vdW-DF2 was 26% off, mostly too low, and misses). The 14 free-energy barriers to a layer's decomposition on metals were 51% off, mostly too high, which misses, and is no better than guessing one value for all (rev-vdW-DF2 was 50% off, and misses). The worst was four times too high, in a perfect layer that left its fragments no free site, and 3 more layers gave no value. The 10 chances that a precursor reacts at a collision were 4.2 decades off, too high in 8, which misses, and is no better than guessing one value for all (rev-vdW-DF2 was 4.0 decades off, too high in 8, and misses). About half of those references are our estimates from the dose that saturates a face, whereas the calculation is for its best site. The 12 chances that H₂ or CH₄ reacts at a collision with a metal were 1.6 decades off, too high in 12, which passes (rev-vdW-DF2 was 1.0 decades off, too high in 10, and passes). The 43 full layers' densities were 27% off, which misses. On metals the outcome was right for 42 of 43 molecules that react on heating, and 18 of 27 that leave whole, which misses. Another 5 of its slowest cases hadn't ended. No rate was checked for a precursor of Mo, Ru or Hf, on a native oxide, or for any precursor on a layer.", "definitions": "Energies are electronic ones, in eV, with no zero-point term. A binding energy, a top and a reaction energy count from the surface and the molecule apart, and are negative where they lie lower. A reaction's top is its highest saddle, or what stands in for one, and its products may lie higher still. Its barrier is that top above the whole molecule's bound state, as it's given. No barrier was searched between that state and the gas or a path's start, so the desorption barrier is taken as the binding's size. A reaction's values are those of the site where its path was followed, and its product may lie lower at another. A table of the fastest reaction's rates takes each method's own fastest at each temperature. But on a layer each reaction's way in from the gas was followed too, and gives the top where it's the harder step. A layer's loss counts from the intact layer, with any co-reactant apart. It's that of one of the better-held molecules, so a weaker one may go sooner, and the last ones later. A method that has no value for it is given r²SCAN+rVV10's in the fates. Those and the uptakes are a freshly dosed layer's, before any co-reactant. A star marks what is bound to the surface, and ·H a molecule or ligand that has taken up a hydrogen.", "rates": {"about": "Rates are by transition-state theory, from each named method's energies on r²SCAN+rVV10's structures, with a value for each temperature. The spread is the range of the methods' logarithms. rev-vdW-DF2 and optB88-vdW are close kin, so their agreement shows little. Gases are ideal, with their translation, rigid rotation, symmetry number and spin. Calculated vibrations are r²SCAN+rVV10's harmonic ones, of the whole molecule and of the surface's light atoms that it engages. A small imaginary one counts as real, and any under 50 cm⁻¹ is raised to that. Estimated vibrations come from a rule of ours, which turns a gas's rigid motions into soft vibrations and is fitted to calculated ones, so their prefactors are only typical ones. On 919 calculated states, most of them outside that fit, it misses the free energy's thermal part by 12% on average (about 13-fold in a rate at 280 °C), and by far more with bulky ligands, so it's shifted to match a like calculated state where there is one. For a bulky precursor that is bonded or reacting on an insulator's layer, that shift instead comes from fits of ours to how tightly its structure is held, made on about 4,000 calculated states. With each face left out in turn, they miss those states' thermal part by 5% on average (about threefold in a rate at 250 °C). They're less sure in the most crowded states, and at a top that is no saddle. On a conductor's layer the same fits are used, and are less sure, since they were made on insulators. They're corrected there by half of their mean miss on the clean face, for that precursor or else for others. Every site is taken to cover 0.2 nm², to match the calculated one, to ignore its neighbours and to trap each molecule that strikes it while it's empty. Desorption follows from that by detailed balance. “At once” marks a constant over kT/h, about 10¹³ s⁻¹, where this theory fails and no spread is given. A reaction's rate is how fast an unreacted site is converted for good, if that were its only reaction. A product can fall back until its by-product leaves, or until a further step uses it up, which is assumed to take a second. Only the time that a site spends unreacted is counted, so a rate can exceed that step's. A layer's group that leaves as a molecule counts as lost only once it's in the gas. An H atom that splits off an arriving molecule on a metal is assumed not to return. The rate includes the wait for a molecule, so it can't exceed the collisions, and methods that all reach that limit may still differ on the barrier. Tunnelling, other conformers and a weakly bound molecule's free gliding are left out, so the spread isn't the whole error. These are single steps on an ideal face, and not rates of growth.", "celsius": [150, 250, 350], "pressures_Pa": {"precursor": 10, "inhibitor": 100, "co-reactant": 100}}, "surfaces": {"Ru(0001)": {"is": "bare Ru(0001)", "work_function_eV": {"r²SCAN+rVV10": 5.15}}, "AlN": {"is": "AlN(0001), with NH₂ on three in four of the top Al atoms and NH₃ on the rest", "note": "The slab is undoped, so the field of the crystal's spontaneous polarisation isn't screened by carriers. Its lowest empty level lies at its back, which narrows its gap and can take an adsorbate's electron.", "slab's_band_edges_from_the_vacuum_eV": {"r²SCAN+rVV10": {"highest_filled": -5.23, "lowest_empty": -2.34}, "HSE06-D3(BJ)": {"highest_filled": -5.87, "lowest_empty": -2.4}}}}, "precursor_on_the_clean_surfaces": {"Ru(0001)": {"cell": "1.01 nm², 64 atoms before the gas, 3×3 k-points and 540 eV", "doubts": ["Some of these results are doubtful; see the notes after them."], "whole_molecule": {"held_by": "10 bonds between its C and the face's Ru, 3 bonds between its Ru and the face's Ru and 1 bond between its O and the face's Ru", "shortest_distances_Å": {"its C to the face's Ru": 2.0, "its Ru to the face's Ru": 2.66, "its O to the face's Ru": 2.19}, "its_most_stretched_bond": "Ru–C, by 61%", "bader_charge_of_the_bound_molecule_e": -1.39, "binding_energy_eV": {"r²SCAN+rVV10": -4.17, "rev-vdW-DF2": -3.54, "optB88-vdW": -3.2, "spread": "0.97 eV (23%)"}, "vibrations": "calculated", "desorption": {"log10_prefactor_per_second_at_250_C": 18.9, "log10_rate_constant_per_second": {"r²SCAN+rVV10": [-32.3, -22.5, -15.8], "rev-vdW-DF2": [-24.7, -16.3, -10.7], "optB88-vdW": [-20.7, -13.1, -8.0], "spread": [11.6, 9.4, 7.8]}}}, "fastest_reaction_by_r²SCAN+rVV10_at_250_C": {"equation": "Ru(tmm)(CO)₃ → C₇H₅O₃Ru* + H*, by C–H scission", "doubts": ["Its top is the highest structure on the lowest way through all that DFT's search calculated, and may be no true saddle.", "Some of these results are doubtful; see the notes after them."], "sort": "scission of one of its C–H bonds", "lengths_at_its_top_Å": {"C–H, parting": 1.57}, "bader_charge_of_the_gas's_atoms_at_its_end_e": -1.74, "reaction_energy_eV": {"r²SCAN+rVV10": -4.55, "rev-vdW-DF2": -3.88, "optB88-vdW": -3.49, "spread": "1.06 eV (23%)"}, "vibrations": "calculated", "log10_prefactor_per_second_at_250_C": 13.1, "notes_on_the_results": {"doubts": ["An approximate top stands in for its transition state, so its rate is rough."]}}, "other_reactions": [{"equation": "Ru(tmm)(CO)₃ → Ru(tmm)(CO)₂* + CO*", "doubts": ["Some of these results are doubtful; see the notes after them."], "r²SCAN+rVV10": {"reaction_energy_eV": -4.26}, "notes_on_the_results": {"doubts": ["At 250 °C its product mostly falls back.", "Its top has no imaginary vibration among the atoms that were moved, so it's very flat, or needs more of the face to move.", "Its reaction energy is that of a lower form of the product, to which no way was calculated."]}}], "notes_on_the_results": {"doubts": ["The bound molecule has a bond far longer than in the gas (Ru–C, by 61%), so it's only loosely called whole. Its binding, and the barriers that count from it, are those of a molecule that has already opened or partly come apart."]}}, "AlN": {"cell": "1.00 nm², 144 atoms before the gas, 1×1 k-points and 540 eV", "whole_molecule": {"held_by": "no bond or hydrogen bond, going by distances", "shortest_distances_Å": {"its O to the face's H": 2.48}, "bader_charge_of_the_bound_molecule_e": -0.02, "binding_energy_eV": {"r²SCAN+rVV10": -0.53, "rev-vdW-DF2": -0.44, "optB88-vdW": -0.63, "HSE06-D3(BJ)": -0.54, "ωB97M-V": -0.55, "spread": "0.19 eV (36%)"}, "vibrations": "calculated", "desorption": {"log10_prefactor_per_second_at_250_C": 16.9, "log10_rate_constant_per_second": {"r²SCAN+rVV10": [11.9, 12.9, "at once"], "rev-vdW-DF2": ["at once", "at once", "at once"], "optB88-vdW": [10.7, 11.9, 12.7], "HSE06-D3(BJ)": [11.8, 12.8, "at once"], "ωB97M-V": [11.6, 12.7, "at once"]}}}, "fastest_reaction_by_r²SCAN+rVV10_at_250_C": {"equation": "Ru(tmm)(CO)₃ → Ru(tmm)(CO)₂* + CO", "doubts": ["Some of these results are doubtful; see the notes after them."], "sort": "loss of its CO to the gas", "lengths_at_its_top_Å": {"Ru–C, parting": 2.12, "Ru–N, forming": 3.34}, "reaction_energy_with_the_by_product_in_the_gas_eV": {"r²SCAN+rVV10": 0.76, "rev-vdW-DF2": 0.86, "optB88-vdW": 0.62, "HSE06-D3(BJ)": 0.68, "ωB97M-V": 0.45, "spread": "0.41 eV (54%)"}, "desorption_barrier_of_the_by_product_eV": {"r²SCAN+rVV10": 0.17, "rev-vdW-DF2": 0.16, "optB88-vdW": 0.23, "HSE06-D3(BJ)": 0.19, "ωB97M-V": 0.18, "spread": "0.07 eV (41%)"}, "vibrations": "calculated", "log10_prefactor_per_second_at_250_C": 13.2, "notes_on_the_results": {"doubts": ["Its saddle is very loose, or another motion's."]}}, "other_reactions": [{"equation": "N–H* + Ru(tmm)(CO)₃ → N–Ru(CO)₃(tmm·H)*", "doubts": ["Some of these results are doubtful; see the notes after them."], "r²SCAN+rVV10": {"reaction_energy_eV": 0.75}, "notes_on_the_results": {"doubts": ["At 250 °C its product mostly falls back.", "Another proposed path, which might be lower, came to nothing in DFT.", "A path with a saddle 0.27 eV lower was passed over, for its poorer product or its other stages.", "Its reaction energy is that of a lower form of the product, to which no way was calculated."]}}]}}, "inhibitor_on_the_clean_surfaces": {"Ru(0001)": {"cell": "1.01 nm², 64 atoms before the gas, 3×3 k-points and 510 eV", "whole_molecule": {"held_by": "2 bonds between its S and the face's Ru", "shortest_distances_Å": {"its S to the face's Ru": 2.3}, "bader_charge_of_the_bound_molecule_e": -0.01, "binding_energy_eV": {"r²SCAN+rVV10": -2.08, "rev-vdW-DF2": -1.77, "optB88-vdW": -1.71, "spread": "0.37 eV (18%)"}, "vibrations": "calculated", "desorption": {"log10_prefactor_per_second_at_250_C": 18.3, "log10_rate_constant_per_second": {"r²SCAN+rVV10": [-5.8, -1.2, 1.9], "rev-vdW-DF2": [-2.1, 1.8, 4.5], "optB88-vdW": [-1.4, 2.4, 4.9], "spread": [4.4, 3.6, 3.0]}}}, "fastest_reaction_by_r²SCAN+rVV10_at_250_C": {"equation": "BuSH → SBu* + H*, by S–H scission", "sort": "scission of its S–H bond", "lengths_at_its_top_Å": {"S–H, parting": 1.4}, "bader_charge_of_the_gas's_atoms_at_its_end_e": -0.54, "reaction_energy_eV": {"r²SCAN+rVV10": -3.55, "rev-vdW-DF2": -3.14, "optB88-vdW": -3.02, "spread": "0.53 eV (15%)"}, "vibrations": "calculated", "log10_prefactor_per_second_at_250_C": 12.3}, "other_reactions": [{"equation": "BuSH → C₄H₉S* + H*, by C–H scission", "doubts": ["Some of these results are doubtful; see the notes after them."], "r²SCAN+rVV10": {"reaction_energy_eV": -2.51}, "notes_on_the_results": {"doubts": ["Its reaction energy is that of a lower form of the product, to which no way was calculated."]}}]}, "AlN": {"cell": "1.00 nm², 144 atoms before the gas, 1×1 k-points and 510 eV", "whole_molecule": {"held_by": "1 hydrogen bond between its H and the face's N", "shortest_distances_Å": {"its H to the face's N": 2.36}, "bader_charge_of_the_bound_molecule_e": -0.02, "binding_energy_eV": {"r²SCAN+rVV10": -0.55, "rev-vdW-DF2": -0.48, "optB88-vdW": -0.66, "HSE06-D3(BJ)": -0.57, "ωB97M-V": -0.57, "spread": "0.18 eV (33%)"}, "vibrations": "calculated", "desorption": {"log10_prefactor_per_second_at_250_C": 17.1, "log10_rate_constant_per_second": {"r²SCAN+rVV10": [11.8, 12.8, "at once"], "rev-vdW-DF2": [12.6, "at once", "at once"], "optB88-vdW": [10.5, 11.8, 12.6], "HSE06-D3(BJ)": [11.5, 12.6, "at once"], "ωB97M-V": [11.4, 12.5, "at once"], "spread": [2.1, null, null]}}}, "fastest_reaction_by_r²SCAN+rVV10_at_250_C": {"equation": "NH₂* + BuSH → SBu* + NH₃", "doubts": ["Some of these results are doubtful; see the notes after them."], "sort": "condensation of its S–H with the face's N–H group", "lengths_at_its_top_Å": {"S–H, parting": 2.48, "H–N, forming": 1.02, "Al–S, forming": 5.35}, "reaction_energy_with_the_by_product_in_the_gas_eV": {"r²SCAN+rVV10": 0.23, "rev-vdW-DF2": 0.22, "optB88-vdW": 0.18, "HSE06-D3(BJ)": 0.03, "spread": "0.20 eV (87%)"}, "desorption_barrier_of_the_by_product_eV": {"r²SCAN+rVV10": 0.27, "rev-vdW-DF2": 0.26, "optB88-vdW": 0.32, "HSE06-D3(BJ)": 0.28, "spread": "0.06 eV (22%)"}, "vibrations": "calculated", "log10_prefactor_per_second_at_250_C": 13.0, "notes_on_the_results": {"doubts": ["Its saddle is very loose, or another motion's."]}}}}, "inhibitor_layers": {"Ru(0001)": {"form": "a layer of C₄H₉S from BuSH, held by S–Ru bonds (BuSH → C₄H₉S* + ½ H₂)", "molecules_in_the_cell": 9, "molecules_per_nm2": 5.7, "height_Å": 7.7, "bonds_to_the_face": {"S–Ru": {"for_each_molecule": 2.8, "mean_Å": 2.37}}, "share_of_the_face_hidden_from_above": 0.99, "widest_opening_from_above_Å": 0.2, "widest_opening_with_one_missing_Å": 2.3, "energy_of_adding_the_first_eV": {"r²SCAN+rVV10": -2.93, "rev-vdW-DF2": -2.64, "optB88-vdW": -2.6, "spread": "0.33 eV (11%)"}, "loss_by_heat": {"equation": "C₄H₉S* → C₄H₉* + S*", "doubts": ["Some of these results are doubtful; see the notes after them."], "reaction_energy_eV": {"r²SCAN+rVV10": 0.16, "rev-vdW-DF2": 0.11, "optB88-vdW": 0.09, "spread": "0.07 eV (44%)"}, "vibrations": "calculated and estimated", "log10_rate_of_crossing_its_top_per_molecule_per_second": {"r²SCAN+rVV10": [4.7, 6.3, 7.4], "rev-vdW-DF2": [5.4, 6.8, 7.8], "optB88-vdW": [5.0, 6.5, 7.6], "spread": [0.7, 0.5, 0.4]}, "notes_on_the_results": {"doubts": ["By r²SCAN+rVV10 at 250 °C its product mostly falls back, so its rate of crossing is an upper limit on its decomposing by this path.", "In C₄H₉S* → C₄H₉* + S* nothing was followed to the gas. Its products were reached by no joined path, and may still lie far above their lowest places. So the molecule may decompose nearly as fast as it crosses that top.", "Its reaction energy is that of a lower form of the product, to which no way was calculated.", "The layer is crowded, in that its weakest molecule gains 1.0 eV less than a lone one in r²SCAN+rVV10. Any one molecule's loss can relieve that, so a fast loss may only thin the layer.", "Some states of C₄H₉S* → C₄H₈ + SH* were found at another of the layer's molecules than its first path, so the atoms that are listed for those may be a bystander's."]}}, "loss_by_H₂": {"equation": "C₄H₉S* + H₂ → BuSH + H*", "doubts": ["Some of these results are doubtful; see the notes after them."], "note": "In r²SCAN+rVV10 its top is crossed far faster than this, and the rate is set by the escape of what leaves.", "reaction_energy_with_the_by_product_adsorbed_eV": {"r²SCAN+rVV10": 0.46, "rev-vdW-DF2": 0.58, "optB88-vdW": 0.65, "spread": "0.19 eV (41%)"}, "reaction_energy_with_the_by_product_in_the_gas_eV": {"r²SCAN+rVV10": 1.57, "rev-vdW-DF2": 1.49, "optB88-vdW": 1.74, "spread": "0.25 eV (16%)"}, "vibrations": "calculated", "log10_rate_per_molecule_per_second": {"r²SCAN+rVV10": [-9.5, -5.2, -2.9], "rev-vdW-DF2": [-7.8, -4.5, -2.4], "optB88-vdW": [-10.8, -6.9, -4.3], "spread": [3.0, 2.4, 1.9]}, "notes_on_the_results": {"doubts": ["Another proposed path, which might be lower, came to nothing in DFT.", "A stretch of its way has no located saddle, and a higher one may lie there.", "Its saddle is very loose, or another motion's.", "This is of H₂'s binding. No bound state of the whole molecule was found.", "The layer is crowded, in that its weakest molecule gains 1.0 eV less than a lone one in r²SCAN+rVV10. Any one molecule's loss can relieve that, so a fast loss may only thin the layer."]}}}, "AlN": {"no_layer": "No layer was built, since by r²SCAN+rVV10 the whole molecule leaves within a second even at 100 °C, and no reaction that was found would leave a lasting product within an hour at 1 kPa and up to 400 °C."}}, "precursor_on_a_full_layer": {"Ru(0001)": {"note": "These take the layer as given, though r²SCAN+rVV10 doesn't show it to stay at 150 or 250 or 350 °C.", "whole_molecule": {"held_by": "no bond or hydrogen bond, going by distances", "shortest_distances_Å": {"its C to an inhibitor's H": 2.79}, "height_of_its_Ru_above_the_undisturbed_layer's_highest_heavy_atom_Å": 3.1, "bader_charge_of_the_bound_molecule_e": -0.01, "binding_energy_eV": {"r²SCAN+rVV10": -0.4, "rev-vdW-DF2": -0.31, "optB88-vdW": -0.5, "spread": "0.19 eV (48%)"}, "vibrations": "estimated", "desorption": {"log10_rate_constant_per_second": {"r²SCAN+rVV10": ["at once", "at once", "at once"], "rev-vdW-DF2": ["at once", "at once", "at once"], "optB88-vdW": [12.9, "at once", "at once"]}}}}}, "precursor_on_a_layer_with_one_molecule_missing": {"Ru(0001)": {"note": "These take the layer as given, though r²SCAN+rVV10 doesn't show it to stay at 150 or 250 or 350 °C.", "not_searched": ["The products of scission of its Ru–CO bond didn't keep their bonds as DFT relaxed them."], "whole_molecule": {"held_by": "no bond or hydrogen bond, going by distances", "shortest_distances_Å": {"its H to an inhibitor's H": 2.17}, "height_of_its_Ru_above_the_undisturbed_layer's_highest_heavy_atom_Å": 2.1, "bader_charge_of_the_bound_molecule_e": -0.01, "binding_energy_eV": {"r²SCAN+rVV10": -0.52, "rev-vdW-DF2": -0.46, "optB88-vdW": -0.69, "spread": "0.23 eV (44%)"}, "vibrations": "estimated", "desorption": {"log10_rate_constant_per_second": {"r²SCAN+rVV10": [12.7, "at once", "at once"], "rev-vdW-DF2": ["at once", "at once", "at once"], "optB88-vdW": [10.6, 12.0, 12.8]}}}, "fastest_reaction_by_r²SCAN+rVV10_at_250_C": {"equation": "Ru(tmm)(CO)₃ → C₇H₅O₃Ru* + H*, by C–H scission", "doubts": ["Some of these results are doubtful; see the notes after them."], "sort": "scission of one of its C–H bonds", "lengths_at_its_top_Å": {"C–H, parting": 1.51}, "reaction_energy_eV": {"r²SCAN+rVV10": -0.26, "rev-vdW-DF2": 0.15, "optB88-vdW": -0.02, "spread": "0.41 eV (158%)"}, "vibrations": "estimated", "log10_prefactor_per_second_at_250_C": 11.2, "notes_on_the_results": {"doubts": ["By r²SCAN+rVV10 at 250 °C its H could return within a second, so its rate holds only if that H is carried off.", "Its saddle wasn't followed down to the reactants and the products."]}}, "other_reactions": [{"doubts": ["Some of these results are doubtful; see the notes after them."], "r²SCAN+rVV10": {"reaction_energy_with_the_by_product_in_the_gas_eV": 0.19}, "notes_on_the_results": {"doubts": ["Its top is a constrained structure, and no saddle.", "Its top is a structure with its bonds held at the far end of the learned potential's path, which was still rising there.", "The path was still rising at its top, so the true one may be higher, unless that rise was only the springs' strain.", "In the learned potential its products didn't keep the equation's bonds while they lay together on the surface, so only their energy apart is given.", "Other bonds changed too, or an inhibitor was pushed up, and the energies include that."]}}]}}, "comparison": {"about": "These are calculated steps on ideal slabs, and no forecast of whether or where a film grows, even where the methods agree. A rule that we built on such steps called 22 of 50 published cases of selective deposition rightly (44%), where always saying “no selectivity” gets 25. What follows comes from the same states as the rates above. The precursor's uptake is how often an empty site gains it for at least a second. Where the bound molecule stays that long, every collision is assumed to count, less any that a calculated saddle before that state turns back. Otherwise it's the collisions times the chance of its likeliest reaction that leaves its central atom there. It has a range where a product can fall back or carry that atom off, or where the whole molecule, if it ignored its neighbours, would fill most sites but leaves within a second, as the further step that uses that state up takes a second or no time. Where r²SCAN+rVV10 has a by-product leave within that second, its calculated exit is the further step, and gives no range. By our own criterion the inhibitor stays where a lone molecule takes the layer's form within 100 s at 100 Pa, and then can't return to the gas within a second. A form that loses an H to a metal, or an acidic one to a bare metallic nitride's N or a metal's adsorbed O (whose hop to the metal is assumed), stays instead unless it's over 0.2 eV uphill in free energy, with that H adsorbed or gone as H₂ at 0.1 Pa, and always where we lack the H's energy. The layer is then taken to be complete, unless heat removes one of its molecules, or takes one over the top of a scission on a metal (other than a β hydrogen's), within a second, which may only thin it, and the precursor then has no rate. Nor has it where a form that wouldn't last crosses such a top, or loses one of two fragments other than H, sooner than it returns to the gas. Otherwise, where no form stays the surface is taken to be clean, though a few molecules may still break there, and where only another form does, whose layer wasn't calculated, the precursor has no rate. A layer is full by our own cut-off on what a further molecule gains, and a missing molecule's site is as it was before the inhibitor came. Further bonds, cross-links and reactions of a molecule's leftover ligands are left out, and only a few sorts of loss were searched. A form that has given off a by-product is assumed not to return, though on a hydroxylated oxide it might, by taking a neighbouring OH's proton.", "the_inhibitor's_fate": {"Ru(0001)": {"r²SCAN+rVV10": ["thins or decomposes", "thins or decomposes", "thins or decomposes"], "rev-vdW-DF2": ["thins or decomposes", "thins or decomposes", "thins or decomposes"], "optB88-vdW": ["thins or decomposes", "thins or decomposes", "thins or decomposes"]}, "AlN": {"r²SCAN+rVV10": ["reacts too slowly to stay", "reacts too slowly to stay", "reacts too slowly to stay"], "rev-vdW-DF2": ["reacts too slowly to stay", "reacts too slowly to stay", "reacts too slowly to stay"], "optB88-vdW": ["reacts too slowly to stay", "reacts too slowly to stay", "reacts too slowly to stay"], "HSE06-D3(BJ)": ["reacts too slowly to stay", "reacts too slowly to stay", "reacts too slowly to stay"]}}, "log10_of_the_precursor's_uptake_on_Ru(0001)_over_that_on_AlN": {"without the inhibitor": {"r²SCAN+rVV10": [19.8, 16.8, 14.6], "rev-vdW-DF2": [20.4, 17.3, 15.1], "optB88-vdW": [16.9, 14.4, 12.6], "spread": [3.5, 2.9, 2.5]}}, "at_250_C": {"the inhibitor": "By r²SCAN+rVV10, on Ru(0001) the inhibitor thins or decomposes, and on AlN it reacts too slowly to stay. On Ru(0001) heat breaks up a better-held molecule of the layer in very roughly 10^-6 s (C₄H₉S* → C₄H₉* + S*, +0.2 eV), though its fragments may rejoin. What that leaves can differ from the calculated gap.", "without the inhibitor": "By r²SCAN+rVV10, on Ru(0001) the precursor binds by 4.2 eV and stays, and is assumed to be taken up at every collision, which is an upper limit, as any barrier on its way in is left out. On Ru(0001) its bound state already has a bond far longer than in the gas, and so is partly reacted. On AlN the precursor is taken up by reacting (Ru(tmm)(CO)₃ → Ru(tmm)(CO)₂* + CO), at under 10^-10 s⁻¹. On AlN that reaction may have an easier way than the one that is given, so the rate may be too low. Its calculated uptake is at least tenfold faster on Ru(0001) by all 3 methods."}}, "run_times": {"about": "Measured hours of all the calculations that this pair draws on, most of which other records share. A card is a GPU.", "programs": ["dft", "dft", "PET-MAD-S 1.6.0", "dft-python", "simple-dftd3 1.7"], "r²SCAN+rVV10": {"core_hours": 2164.82, "card_hours": 0.46}, "rev-vdW-DF2": {"core_hours": 307.05}, "optB88-vdW": {"core_hours": 308.96}, "HSE06-D3(BJ)": {"core_hours": 0.84, "card_hours": 0.13}, "ωB97M-V": {"core_hours": 3.69, "card_hours": 0.17}, "searches, and other runs": {"core_hours": 1001.75, "card_hours": 0.3}}}